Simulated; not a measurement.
{"series": "Br on the dangling bonds in a stack of SiO₂ on strained Si₀.₇₅Ge₀.₂₅(001)", "what_changes": "the site", "about": "These values are gathered from the members' own records, and the series may have further members that aren't given here. A pair of members is compared in the methods that have both. The methods disagree on it if two put it in opposite orders, each by more than any stated margin, and it's otherwise too close to tell if one is within that margin. Signs are counted likewise. A percentage is null where the mean size is within the margin. Agreement between methods doesn't show that they're right.", "quantities": [{"quantity": "the binding energy against the free atoms or radicals, in eV, with the Fermi level at mid-gap in Si₀.₇₅Ge₀.₂₅", "methods_and_checks": ["Plane-wave PAW DFT, with waves that fade out about a cutoff of 510 eV and end at 561, the one k-point (¼, ¼, ¼) and 0.01 eV of Gaussian smearing. The meta-GGA r²SCAN and the screened hybrid HSE06 each relaxed all the atoms, at a fixed lattice. The learned potential PET-MAD proposed the forms. Each defect is in its lowest held charge, and a group such as OH is whole unless a note says otherwise. A layer's band edges are calculated apart, in the same functional on a k-mesh, and lined up by the potential at its inner atoms. They are the bulk material's, and lack a thin layer's confinement, though a monolayer's are those of the lone sheet. A crystal's have r²SCAN's shift from spin–orbit coupling, which nothing else has, and a glass's lie in the tails of its bands. Against 10 measured activation energies of H₂'s reaction with dangling bonds and of the H's loss, with zero-point terms, HSE06 was 0.35 eV off on average (16% of their size). That missed our marks, but beat predicting no change between like cases. The others' mean misses were: HISS 0.36 eV (17%), r²SCAN 0.39 eV (18%). At the Si and Ge of a channel, its barriers counted from H₂ in the gas were on average 0.33 eV too low (21%), and its energies to free an H atom 0.48 eV too high (18%). Some of the measured barriers count from H₂ dissolved in the oxide, which could move that first error by 0.1 eV (6%) either way. Those are all in Si, SiGe, SiC or SiO₂, and no other material's, passivant's or step's energy was checked. r²SCAN's anharmonic X–H stretches were on average 2.6% from 12 measured ones, some of them on free surfaces. That failed our check, as it did no better between like cases than predicting no change. Against 10 measured levels of dangling bonds at Si and SiC under SiO₂, HSE06 was 0.58 eV off on average (28% of the gap). That failed our check, as it did no better between like cases than predicting no change. On Si its +1/0 levels were on average 0.31 eV too low (28%), and its 0/−1 levels 0.13 eV too high (12%). On SiC those of a C adatom over a second-layer C, which may not be the measured centre, were 2.01 eV too high (62%). Against 46 measured levels of main-group defects in bulk crystals, placed in the middle of such stacks' channels, HSE06 gave a value for 43, and was 0.13 eV off on average (7% of the gap). That missed our marks, but beat predicting no change between like cases. Against 24 measured levels of transition metals placed likewise, HSE06 was 0.18 eV off on average (13% of the gap). That passed our check. Against 9 measured levels in insulators, which are less surely assigned, HSE06 gave a value for 7, and was 0.54 eV off on average (8% of the insulator's calculated gap), mostly too low. That missed our marks, but beat predicting no change between like cases. Against 36 measured valence offsets at insulators, HSE06 was 0.73 eV off on average (36% of their size), mostly too low. That missed our marks, but beat predicting no change between like cases. HSE06's isotropic hyperfine couplings were a median of 22% from 9 measured ones. That missed our marks, but beat predicting no change between like cases. On SiO₂ on strained Si₀.₇₅Ge₀.₂₅(001): The disorder of so small a cell leaves a built-in field of about 0.5 V/nm in the film, in HSE06, which shifts its levels with depth. The alloy's order has two planes of pure Si and two of half Ge in turn, which a trend with depth will follow. The three planes beside interface 2 have no Ge."], "members": [{"member": "a dangling bond on Si, backed by three O, at H113, 3.6 Å into the amorphous SiO₂ from interface 2, strained Si₀.₇₅Ge₀.₂₅(001) under SiO₂", "note": "The stack was built round an H atom at this site, so a larger passivant may have less room than one that was there as the insulator grew. Bare: In r²SCAN the search found a lower electronic state for charge −1, whose energy is given without a relaxation of its own. Bare: In charge 0 the atoms ended in different forms in HSE06 and r²SCAN, so part of their difference is one of structure.", "HSE06": 4.19, "HISS": 4.22, "r²SCAN": 4.33}, {"member": "a dangling bond on Si, backed by three Si, at H110, 0.8 Å into the Si₀.₇₅Ge₀.₂₅ from interface 2, strained Si₀.₇₅Ge₀.₂₅(001) under SiO₂", "note": "The stack was built round an H atom at this site, so a larger passivant may have less room than one that was there as the insulator grew.", "HSE06": 2.39, "HISS": 2.46, "r²SCAN": 2.57}, {"member": "a dangling bond on Si, backed by two Si and one Ge (a centre of the Pb family), at H106, 0.9 Å into the Si₀.₇₅Ge₀.₂₅ from interface 1, strained Si₀.₇₅Ge₀.₂₅(001) under SiO₂", "note": "The stack was built round an H atom at this site, so a larger passivant may have less room than one that was there as the insulator grew.", "HSE06": 3.12, "HISS": 3.2, "r²SCAN": 3.32}, {"member": "a dangling bond on Si, backed by two Si and one Ge (a model of the Pb1 centre), at H109, 1.0 Å into the Si₀.₇₅Ge₀.₂₅ from interface 1, strained Si₀.₇₅Ge₀.₂₅(001) under SiO₂", "note": "The stack was built round an H atom at this site, so a larger passivant may have less room than one that was there as the insulator grew.", "HSE06": 2.17, "HISS": 2.23, "r²SCAN": 2.36}, {"member": "a dangling bond on Si, backed by two Si and one O, at H111, 0.8 Å into the Si₀.₇₅Ge₀.₂₅ from interface 2, strained Si₀.₇₅Ge₀.₂₅(001) under SiO₂", "note": "The stack was built round an H atom at this site, so a larger passivant may have less room than one that was there as the insulator grew.", "HSE06": 1.47, "HISS": 1.47, "r²SCAN": 1.66}], "agreement": {"margin": 0.05, "all methods": {"on_each_member's_sign": {"agree": 5, "disagree": 0}, "on_each_pair's_order": {"agree": 10, "disagree": 0}}, "HISS against HSE06": {"on_each_member's_sign": {"agree": 5, "disagree": 0}, "on_each_pair's_order": {"agree": 10, "disagree": 0}, "mean_difference": 0.048, "mean_absolute_difference_as_percent_of_the_mean_size": 1.8, "mean_absolute_difference_in_changes_between_members_as_percent_of_their_mean_size": 3.1}, "r²SCAN against HSE06": {"on_each_member's_sign": {"agree": 5, "disagree": 0}, "on_each_pair's_order": {"agree": 10, "disagree": 0}, "mean_difference": 0.18, "mean_absolute_difference_as_percent_of_the_mean_size": 6.7, "mean_absolute_difference_in_changes_between_members_as_percent_of_their_mean_size": 2.0}}}, {"quantity": "the energy that passivation takes up, in eV, with atoms exchanged with their elements and the Fermi level at mid-gap in Si₀.₇₅Ge₀.₂₅", "methods_and_checks": ["Plane-wave PAW DFT, with waves that fade out about a cutoff of 510 eV and end at 561, the one k-point (¼, ¼, ¼) and 0.01 eV of Gaussian smearing. The meta-GGA r²SCAN and the screened hybrid HSE06 each relaxed all the atoms, at a fixed lattice. The learned potential PET-MAD proposed the forms. Each defect is in its lowest held charge, and a group such as OH is whole unless a note says otherwise. A layer's band edges are calculated apart, in the same functional on a k-mesh, and lined up by the potential at its inner atoms. They are the bulk material's, and lack a thin layer's confinement, though a monolayer's are those of the lone sheet. A crystal's have r²SCAN's shift from spin–orbit coupling, which nothing else has, and a glass's lie in the tails of its bands. Against 10 measured activation energies of H₂'s reaction with dangling bonds and of the H's loss, with zero-point terms, HSE06 was 0.35 eV off on average (16% of their size). That missed our marks, but beat predicting no change between like cases. The others' mean misses were: HISS 0.36 eV (17%), r²SCAN 0.39 eV (18%). At the Si and Ge of a channel, its barriers counted from H₂ in the gas were on average 0.33 eV too low (21%), and its energies to free an H atom 0.48 eV too high (18%). Some of the measured barriers count from H₂ dissolved in the oxide, which could move that first error by 0.1 eV (6%) either way. Those are all in Si, SiGe, SiC or SiO₂, and no other material's, passivant's or step's energy was checked. r²SCAN's anharmonic X–H stretches were on average 2.6% from 12 measured ones, some of them on free surfaces. That failed our check, as it did no better between like cases than predicting no change. Against 10 measured levels of dangling bonds at Si and SiC under SiO₂, HSE06 was 0.58 eV off on average (28% of the gap). That failed our check, as it did no better between like cases than predicting no change. On Si its +1/0 levels were on average 0.31 eV too low (28%), and its 0/−1 levels 0.13 eV too high (12%). On SiC those of a C adatom over a second-layer C, which may not be the measured centre, were 2.01 eV too high (62%). Against 46 measured levels of main-group defects in bulk crystals, placed in the middle of such stacks' channels, HSE06 gave a value for 43, and was 0.13 eV off on average (7% of the gap). That missed our marks, but beat predicting no change between like cases. Against 24 measured levels of transition metals placed likewise, HSE06 was 0.18 eV off on average (13% of the gap). That passed our check. Against 9 measured levels in insulators, which are less surely assigned, HSE06 gave a value for 7, and was 0.54 eV off on average (8% of the insulator's calculated gap), mostly too low. That missed our marks, but beat predicting no change between like cases. Against 36 measured valence offsets at insulators, HSE06 was 0.73 eV off on average (36% of their size), mostly too low. That missed our marks, but beat predicting no change between like cases. HSE06's isotropic hyperfine couplings were a median of 22% from 9 measured ones. That missed our marks, but beat predicting no change between like cases. On SiO₂ on strained Si₀.₇₅Ge₀.₂₅(001): The disorder of so small a cell leaves a built-in field of about 0.5 V/nm in the film, in HSE06, which shifts its levels with depth. The alloy's order has two planes of pure Si and two of half Ge in turn, which a trend with depth will follow. The three planes beside interface 2 have no Ge."], "members": [{"member": "a dangling bond on Si, backed by three O, at H113, 3.6 Å into the amorphous SiO₂ from interface 2, strained Si₀.₇₅Ge₀.₂₅(001) under SiO₂", "note": "The stack was built round an H atom at this site, so a larger passivant may have less room than one that was there as the insulator grew. Bare: In r²SCAN the search found a lower electronic state for charge −1, whose energy is given without a relaxation of its own. Bare: In charge 0 the atoms ended in different forms in HSE06 and r²SCAN, so part of their difference is one of structure.", "HSE06": -3.06, "HISS": -3.16, "r²SCAN": -3.18}, {"member": "a dangling bond on Si, backed by three Si, at H110, 0.8 Å into the Si₀.₇₅Ge₀.₂₅ from interface 2, strained Si₀.₇₅Ge₀.₂₅(001) under SiO₂", "note": "The stack was built round an H atom at this site, so a larger passivant may have less room than one that was there as the insulator grew.", "HSE06": -1.25, "HISS": -1.4, "r²SCAN": -1.42}, {"member": "a dangling bond on Si, backed by two Si and one Ge (a centre of the Pb family), at H106, 0.9 Å into the Si₀.₇₅Ge₀.₂₅ from interface 1, strained Si₀.₇₅Ge₀.₂₅(001) under SiO₂", "note": "The stack was built round an H atom at this site, so a larger passivant may have less room than one that was there as the insulator grew.", "HSE06": -1.99, "HISS": -2.14, "r²SCAN": -2.17}, {"member": "a dangling bond on Si, backed by two Si and one Ge (a model of the Pb1 centre), at H109, 1.0 Å into the Si₀.₇₅Ge₀.₂₅ from interface 1, strained Si₀.₇₅Ge₀.₂₅(001) under SiO₂", "note": "The stack was built round an H atom at this site, so a larger passivant may have less room than one that was there as the insulator grew.", "HSE06": -1.03, "HISS": -1.17, "r²SCAN": -1.21}, {"member": "a dangling bond on Si, backed by two Si and one O, at H111, 0.8 Å into the Si₀.₇₅Ge₀.₂₅ from interface 2, strained Si₀.₇₅Ge₀.₂₅(001) under SiO₂", "note": "The stack was built round an H atom at this site, so a larger passivant may have less room than one that was there as the insulator grew.", "HSE06": -0.33, "HISS": -0.41, "r²SCAN": -0.51}], "agreement": {"margin": 0.05, "all methods": {"on_each_member's_sign": {"agree": 5, "disagree": 0}, "on_each_pair's_order": {"agree": 10, "disagree": 0}}, "HISS against HSE06": {"on_each_member's_sign": {"agree": 5, "disagree": 0}, "on_each_pair's_order": {"agree": 10, "disagree": 0}, "mean_difference": -0.124, "mean_absolute_difference_as_percent_of_the_mean_size": 8.1, "mean_absolute_difference_in_changes_between_members_as_percent_of_their_mean_size": 3.0}, "r²SCAN against HSE06": {"on_each_member's_sign": {"agree": 5, "disagree": 0}, "on_each_pair's_order": {"agree": 10, "disagree": 0}, "mean_difference": -0.166, "mean_absolute_difference_as_percent_of_the_mean_size": 10.8, "mean_absolute_difference_in_changes_between_members_as_percent_of_their_mean_size": 2.0}}}]}